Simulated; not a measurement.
{"formula": "Na2Sc2Bi2O", "space_group": "I4/mmm", "property": "relaxed structure and formation energy", "method": {"name": "r²SCAN", "program": "our DFT code", "known_error": "On compounds other than oxides and halides in our tests, it missed measured formation enthalpies by 0.06 eV per atom and volumes by 1.6% on average. Its competing phases and elements may have used any of our builds. Put on one zero, their energies agreed within 0.13 meV per atom in nine of ten, but about one magnetic run in fifty ended in another state."}, "notes": ["A learned potential took the relaxation's first steps, and DFT finished it. No distortion of lower symmetry was looked for, except any that an order of spins or orbitals brings, so the crystal may be unstable against one.", "The hull is built from a list of measured and predicted phases of these elements, in the same method. Most of those were relaxed by a learned potential and then loosely by DFT, which in a few left the potential's cell as it was.", "In our tests the cohesive energies of 22 transition metals missed by 0.4 eV per atom on average, and a compound carries its elements' errors in proportion.", "Without spin–orbit coupling, which lowers free atoms of Tl, Pb, Bi and Po, the cohesive energy is too high.", "The states at the Fermi level are averaged over about 0.1 eV.", "The formation energy is relative to bcc Na, hcp Sc (ferromagnetic in r²SCAN, unlike the real metal; the moments lower that metal by about 40 meV per Sc atom), rhombohedral Bi and O₂ molecules.", "Our list of phases has no other structure of this formula, so none was compared."], "caution": "Some of these results are doubtful; see the notes after them.", "values": {"formation_energy_eV_per_atom": -1.412, "energy_above_hull_meV_per_atom": 24, "cohesive_energy_eV_per_atom": 3.93, "band_gap_eV": 0.0, "states_at_fermi_level_per_eV_per_atom": 0.05, "unenhanced_sommerfeld_coefficient_mJ_per_K2_per_mol_of_atoms": 0.12, "density_g_per_cm3": 5.78, "volume_Å3_per_atom": 23.37, "magnetic_order": "none", "formation_energy_with_spin_orbit_eV_per_atom": -1.4, "band_gap_with_spin_orbit_eV": 0.0, "states_at_fermi_level_with_spin_orbit_per_eV_per_atom": 0.07, "dimensions_of_bonding": 3, "is_polar": false, "nearest_neighbours_Å": {"Sc–O": 2.22, "Na–O": 2.93, "Sc–Bi": 3.06}, "neighbours": {"Na": "1 O at 2.93 Å and 5 Bi (4 at 3.24 and 1 at 3.28 Å)", "Sc": "2 O at 2.22 Å (180° apart), 4 Bi at 3.06 Å and 4 Sc at 3.13 Å", "Bi": "4 Sc at 3.06 Å and 5 Na (4 at 3.24 and 1 at 3.28 Å)", "O": "4 Sc at 2.22 Å and 2 Na at 2.93 Å [OSc₄ square]"}, "shortest_distances_of_other_pairs_Å": {"Na–Sc": 3.67, "Na–Na": 3.99}, "lowest_mixture_of_other_formulas": [{"formula": "Na3Bi", "space_group": "P6_3/mmc", "share_of_atoms": 0.381, "formation_energy_eV_per_atom": -0.51, "structure_is_from": "the Materials Project"}, {"formula": "ScBi", "space_group": "P6_3/mmc", "share_of_atoms": 0.381, "formation_energy_eV_per_atom": -0.85, "structure_is_from": "our own calculations"}, {"formula": "Sc2O3", "space_group": "Ia-3", "share_of_atoms": 0.238, "formation_energy_eV_per_atom": -3.857, "structure_is_from": "the Materials Project"}], "energy_above_that_mixture_meV_per_atom": 24}, "structure": {"cell": {"a": 4.431, "c": 16.661}, "sites": [["Na", "4e", 0, 0, 0.1759], ["Sc", "4c", 0, 0.5, 0], ["Bi", "4e", 0, 0, 0.373], ["O", "2a", 0, 0, 0]], "relaxed_in": "r²SCAN", "before_relaxation": {"source": "a calculated one from the Alexandria database", "space_group": "I4/mmm", "cell": {"a": 4.448, "c": 16.901}, "sites": [["Na", "4e", 0, 0, 0.1759], ["Sc", "4c", 0, 0.5, 0], ["Bi", "4e", 0, 0, 0.3727], ["O", "2a", 0, 0, 0]]}}, "notes_on_the_results": {"notes": ["The values with spin–orbit coupling rest on a further run, with no atom moved. All the others leave it out. In our tests on six compounds, our DFT code and VASP differed by 0.01 eV per atom on average in the coupling's effect on the formation energy. The coupling's change in the states at the Fermi level is only rough, above all near a band's edge, since its tetrahedra aren't corrected for the bands' curvature. The states vary steeply with energy near the Fermi level, so their average can be far from the density at that level itself.", "No moments survive from a start with parallel spins.", "It has no gap, as the valence and conduction bands overlap, by at least 0.23 eV.", "With spin–orbit coupling it has no gap, as the valence and conduction bands overlap by at least 0.25 eV. Without it there is none, as they overlap by at least 0.23 eV. The two overlaps come from different k-points, so a change in them needn't all be the coupling's.", "Its bands, in r²SCAN, touch or overlap only slightly, and that functional can close a real gap."]}, "run_times": {"relaxation_and_ground_state": ["The learned potential PET-MAD, first guess at the structure, which DFT may not use (7 atoms): 10 s on 4 vCPUs (AMD EPYC).", "Our DFT code, r²SCAN single point, 4 runs (7 atoms): from 8 s (243 k-points, light settings) to 14 s (512 k-points) on 4 vCPUs (Intel Xeon), summing to 43 s.", "Our DFT code, r²SCAN relaxation (7 atoms, 243 k-points, 5 steps): 15 s on 4 vCPUs (Intel Xeon).", "Our DFT code, r²SCAN single point with band energies, 2 runs (7 atoms, 400 k-points): 14 s (bands at 6 k-points) and 25 s (bands at 157 k-points) on 4 vCPUs (Intel Xeon).", "Our DFT code, r²SCAN single point with band energies (7 atoms, 400 k-points, bands at 387 k-points): 5 s on 16 vCPUs (AMD EPYC).", "Our DFT code, r²SCAN single point with density of states (7 atoms, 147 k-points, 1,176-point k-mesh for the density of states): 18 s on 4 vCPUs (Intel Xeon).", "Our DFT code, r²SCAN+SOC single point with density of states (7 atoms, 147 k-points, 1,176-point k-mesh for the density of states): 20 s on 16 vCPUs (Intel Xeon).", "Our DFT code, r²SCAN+SOC single point with band energies (7 atoms, 147 k-points, bands at 10 k-points): 19 s on 4 vCPUs (Intel Xeon).", "Together these used 16 vCPU-minutes."]}}